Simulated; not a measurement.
{"formula": "In2Te3", "space_group": "Imm2", "property": "relaxed structure and ground state", "method": {"name": "r²SCAN+D3", "program": "dft", "in_general": "The crystal is relaxed with density functional theory in a plane-wave PAW code, using r²SCAN+D3, with spin. That is r²SCAN, a meta-GGA functional, with the D3(BJ) correction for dispersion forces. DFT starts from a learned potential's guess (PET-MAD or PET-OMat) where that lies near the starting structure, and from the starting structure too where the guess goes far. A few collinear magnetic orders are tried wherever a moment survives, and the relaxation keeps the starting symmetry unless such an order lowers it. All this is at 0 K, for perfectly ordered crystals, without zero-point energy, spin–orbit coupling or a Hubbard U. D3 adds an attraction between pairs of atoms, whose strength goes by their elements and their numbers of neighbours. It is used with Becke–Johnson damping and without its three-body term. D4 has one, but its pair terms differ too, since they depend on charges and have other fitted numbers. In the binding between layers, chains or molecules, that difference outweighed the triples in about half of 38 crystals that we compared. For some elements the pairs' strength can change abruptly with the number of neighbours, which put steps of up to 75 meV per atom in the energies of their measured crystals as we scaled the cells. Such steps turned up with Cr, Mn, Fe, Co, Ni, Ge, Mo, Tc, Ru, Pd, In, Sn, W, Re, Tl and Pb, though seldom with some of them.", "caveats": ["Spin–orbit coupling, which is left out, may narrow or close this gap. In our tests on 257 tellurides, pooled over methods from PBE and r²SCAN to hybrids and G₀W₀, it took 0.2 eV off the gap in the median, and up to 0.6.", "The real crystal is zinc blende with a third of its In sites empty, at random or in a large superstructure. This is a small ordered model of it, in Imm2."]}, "notes": ["The dispersion term of r²SCAN+D3 can change abruptly with an atom's number of neighbours. As we scaled measured crystals' cells, this put steps of up to 5 meV per atom in the energies of some with In. We didn't check this crystal or its elements' references for such a step. One could make its cell and energy wrong."], "values": {"volume_Å3_per_atom": 36.21, "density_g_per_cm3": 5.62, "formation_energy_eV_per_atom": -0.421, "band_gap_eV": 0.59, "least_direct_gap_eV": 0.65, "magnetic_order": "none"}, "structure": {"cell": {"a": 4.382, "b": 13.199, "c": 6.26}, "sites": [["In", "4d", 0, 0.1599, 0], ["Te", "2a", 0, 0, 0.2769], ["Te", "4d", 0, 0.3495, 0.2096]], "relaxed_in": "r²SCAN+D3", "starting_structure": "a calculated one from the Materials Project", "before_relaxation": {"space_group": "Imm2", "cell": {"a": 4.474, "b": 13.414, "c": 6.449}, "sites": [["In", "4d", 0, 0.1613, 0], ["Te", "2a", 0, 0, 0.2669], ["Te", "4d", 0, 0.3476, 0.2166]]}}, "notes_on_the_results": {"notes": ["Relaxed In₂Te₃: space group Imm2, 5 atoms in the primitive cell, 36.21 Å³ per atom, 5.62 g/cm³", "Neighbours: In has 4 Te (1 at 2.73, 1 at 2.83 and 2 at 2.85 Å) [InTe₄ tetrahedron, angles 101 to 113°]. Te1 has 2 In at 2.73 Å (101° apart). Te2 has 3 In (1 at 2.83 and 2 at 2.85 Å).", "Formation energy: −0.421 eV per atom, from fcc In (space group Fm-3m, not its usual form) and trigonal Te (space group P3_121).", "Magnetism: no moments survive from a start with parallel spins.", "Band gap (r²SCAN+D3): 0.59 eV, indirect, from the zone-boundary point k = (0, 1, 0) to Γ. The least direct gap is 0.65 eV, at Γ. Spin–orbit coupling, which is left out, may narrow or close this gap. In our tests on 257 tellurides, pooled over methods from PBE and r²SCAN to hybrids and G₀W₀, it took 0.2 eV off the gap in the median, and up to 0.6. Here k is in the reciprocal axes of the conventional cell."]}, "run_times": {"this_calculation": ["The learned potential PET-MAD, first guess at the structure, which DFT may not use (5 atoms): 16 s on 4 vCPUs (AMD EPYC).", "r²SCAN+D3 single point (5 atoms, 48 k-points, spin-polarised): 20 s on 4 vCPUs (Intel Xeon).", "r²SCAN+D3 relaxation, 2 runs (5 atoms): 23 s (192 k-points, 2 steps) and 58 s (120 k-points, 7 steps) on 4 vCPUs (Intel Xeon).", "r²SCAN+D3 single point with band energies, 2 runs (5 atoms, 135 k-points): 9 s (bands at 15 k-points) and 24 s (bands at 110 k-points) on 4 vCPUs (Intel Xeon).", "s-dftd3, D3 dispersion energies at several volumes (5 atoms): 1 s on 4 vCPUs (AMD EPYC).", "Together these used 10 vCPU-minutes."]}}